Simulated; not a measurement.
{"formula": "CuAlTe2", "space_group": "I-42d", "property": "a calculation that gave no result", "of": {"calculation": "full electron–phonon transport", "settings": {"carriers": "electrons"}}, "method": {"name": "An attempt at the Boltzmann equation with all phonons and electron–phonon matrix elements in PBEsol at the structure given", "program": "ABINIT 10.8.3, and our DFT code for HSE06's bands"}, "notes": ["The remaining notes are on the crystal's structure and ground state.", "r²SCAN+rVV10 puts Cu's and Ag's filled d levels too high, so such a compound's gap is typically 0.6 to 1.1 eV too narrow, and can close.", "With spin–orbit coupling a gap in r²SCAN+rVV10 is usually too narrow, so it needn't be nearer the real one than the gap without."], "structure": {"cell": {"a": 6.015, "c": 11.953}, "sites": [["Cu", "4a", 0, 0, 0], ["Al", "4b", 0, 0, 0.5], ["Te", "8d", 0.2408, 0.25, 0.125]], "relaxed_in": "r²SCAN+rVV10", "starting_structure": "a calculated one from the Materials Project"}, "ground_state": {"method": "r²SCAN+rVV10", "program": "our DFT code", "energy_above_hull_meV_per_atom": 0, "magnetic_order": "none"}, "notes_on_the_results": {"notes": ["It was stopped before it finished."]}, "run_times": {"this_calculation": ["ABINIT, PBEsol search for band valleys with its ground state (8 atoms, bands with spin–orbit coupling): 1.8 h on 32 vCPUs (AMD EPYC).", "ABINIT, PBEsol DFPT electron–phonon coupling with its ground state and iterative Boltzmann mobilities, unfinished (8 atoms, 3×3×3 q-mesh, bands with spin–orbit coupling): 10 h on 60 vCPUs (Intel Xeon)."]}}